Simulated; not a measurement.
{"formula": "K2PaSi3O9", "space_group": "P6_3/m", "property": "Bader charges", "method": {"name": "r²SCAN, with Bader's analysis of the density", "program": "our DFT code", "known_error": "In our tests on over 100 crystals, our DFT code's and VASP's mean charges of an element differed by 0.01 e in the median, and by about 0.3 e at most, in perchlorates, where our DFT code's match a calculation with all the electrons."}, "notes": ["Sites are numbered by element in the order of the structure's list, and are given only where an element's atoms differ by 0.05 e or more.", "A Bader charge is not an oxidation state: in a salt it's usually smaller, and in an alloy it also counts how the atoms share the space.", "Our own script averages the atoms' charges, and gives any maximum of the density on a bond between two like atoms of a non-metal or metalloid to those atoms.", "The values leave out spin–orbit coupling.", "The remaining notes are on the crystal's structure and ground state.", "Few compounds of Pa have been made, so a missing competing phase is likelier than usual.", "A partly filled 5f shell has several states in r²SCAN, and a calculation can end in one that is up to 0.1 eV per atom above the lowest, with another gap and another ranking of the magnetic orders.", "r²SCAN puts the filled 5f levels of protactinium too high and the empty ones too low, so the real gap may be much wider than r²SCAN's, as it was by 1.5 to 2 eV in our tests of three dioxides.", "With spin–orbit coupling a gap in r²SCAN is usually too narrow, so it needn't be nearer the real one than the gap without.", "r²SCAN can choose the wrong magnetic order, or give one to a crystal that really has none."], "caution": "The crystal's structure or ground state is in some doubt; see the notes after the results.", "structure": {"cell": {"a": 7.114, "c": 10.549}, "sites": [["K", "4f", "1/3", "2/3", 0.0511], ["Pa", "2b", 0, 0, 0], ["Si", "6h", 0.3979, 0.1197, 0.25], ["O", "6h", 0.4808, 0.381, 0.25], ["O", "12i", 0.0108, 0.7411, 0.6208]], "relaxed_in": "r²SCAN", "starting_structure": "a guess, made by putting other elements into a known structure and scaling its cell"}, "values": {"mean_charges_e": {"K": 0.89, "Pa": 2.78, "Si": 3.32, "O": -1.61}, "charges_of_unlike_sites_e": {"O1": -1.7, "O2": -1.57}, "mean_basin_volumes_Å3": {"K": 21.4, "Pa": 17.9, "Si": 2.8, "O": 17.9}}, "ground_state": {"method": "r²SCAN", "program": "our DFT code", "energy_above_hull_meV_per_atom": 0, "magnetic_order": "antiferromagnetic", "kind_of_order_is_decided_in_this_method": false}, "notes_on_the_results": {"notes": ["The remaining notes are on the crystal's structure and ground state.", "The ground state's moments on protactinium are the spins alone, without the orbital moments that spin–orbit coupling brings. The real moments on protactinium, and their order, may be quite different, or they may vanish.", "The magnetic order is undecided, since the lowest states are too close to rank with confidence."]}, "run_times": {"this_property": ["Our DFT code, r²SCAN single point with Bader charges (30 atoms, 108 k-points, spin-polarised): 76 s on 16 vCPUs (Intel Xeon)."]}}